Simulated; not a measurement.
{"material": "amorphous Ti₀.₆Mg₀.₄O₁.₆ on 4H-SiC", "family": "amorphous insulators on GaN and silicon carbide", "design": {"channel": "4H-SiC", "host": "Ti", "guest": "Mg", "share": 0.4, "nitrogen": 0}, "what": "one periodic stack of amorphous Ti₀.₆Mg₀.₄O₁.₆ and 4H-SiC(0001), with two interfaces", "formula": "Mg16Ti24C120H24O76Si120", "method": "Quenched from the melt with the learned potential PET-MAD, and partly relaxed in r²SCAN with the channel's inner planes held. The barriers use this stack's line-up, HSE06 edges for the channel, and dielectric-dependent PBE0 edges for the vibrating glass. The channel is two mirrored halves, whose backs are capped with hydrogen and face each other across a gap.", "check_against_measurements": {"summary": "Barriers for holes were compared with 18 photoemission values from three groups, mostly of simple oxides on GaN. A change of insulator within one group's values was 0.63 eV off, against 1.03 eV for predicting no change, but among the metal oxides alone it was hardly better than predicting no change. Barriers for electrons failed the same check (1.6 eV off, no better than no change), and oxynitrides, the interface's own dipole and the other properties are unchecked.", "properties": {"barrier for holes": {"bar": "missed, with an error in a change of 0.63 eV, where 0.5 was allowed and predicting no change gives 1.03", "least_change_taken_as_resolved": "0.65 eV"}}, "failed": {"barrier for electrons": "an error in a change of 1.63 eV, against a bar of 0.50 and 1.60 for predicting no change"}}, "known_limit": "Against 12 measured cases on GaN and SiC, ten of this method's conduction edges were within about 0.8 eV, as often high as low. MgO's was about 3 eV too low, and that of an oxide of Al and Ti 1.5 eV too high. So a change in the barrier for electrons between insulators was no better than predicting none.", "caveats": ["By our own rule, a cell is partly crystallised if its cations' strongest Bragg peak is over half a perfect crystal's. Glassy ones have 0.15 to 0.4 of it, and some lie between.", "The hybrid's gaps of these glasses can miss those of real films by about 2 eV either way. Silica's is 9.9 eV against a measured 8.9 (Afanas'ev and Stesmans, 2000), and MgO's barriers on GaN are 2.3 eV for holes and 0.1 for electrons, against a measured 1.2 and 2.8 (Supardan and colleagues, 2019)."], "quench_ps": 13.8, "partly_crystallised": false, "strongest_bragg_peak_of_the_cations": 0.27, "barriers_ev": {"electrons": 0.142, "holes": 1.902}, "r2scan_gap_at_one_k_point_ev": 1.841, "largest_force_left_ev_angstrom": 0.249, "structure_from_learned_potential": {"lattice_angstrom": [[9.228, 5.328, 0.0], [-9.228, 5.328, 0.0], [0.0, 0.0, 43.658]], "sites_fractional": [["Si", 0.0013, 0.5089, 0.6266], ["Si", 0.1704, 0.8364, 0.6264], ["Si", 0.002, 0.9969, 0.6295], ["Si", 0.1672, 0.3318, 0.6295], ["Si", 0.3316, 0.6683, 0.6283], ["Si", 0.3338, 0.1649, 0.6274], ["Si", 0.501, 0.5001, 0.6278], ["Si", 0.668, 0.8353, 0.6279], ["Si", 0.5032, 0.0043, 0.6268], ["Si", 0.6662, 0.334, 0.6275], ["Si", 0.8339, 0.6705, 0.6291], ["Si", 0.8343, 0.1696, 0.6282], ["C", 0.1702, 0.6705, 0.6121], ["C", 0.3364, 0.0022, 0.6124], ["C", 0.1663, 0.1649, 0.6141], ["C", 0.333, 0.5008, 0.6144], ["C", 0.5005, 0.8346, 0.614], ["C", 0.499, 0.3329, 0.6131], ["C", 0.6673, 0.6686, 0.6135], ["C", 0.8366, 0.0016, 0.6144], ["C", 0.6693, 0.1696, 0.6127], ["C", 0.831, 0.5024, 0.6136], ["C", 0.0009, 0.833, 0.6135], ["C", 0.0021, 0.3374, 0.6147], ["Si", 0.1676, 0.6673, 0.5695], ["Si", 0.3339, 0.0005, 0.5696], ["Si", 0.1662, 0.1661, 0.5705], ["Si", 0.3329, 0.5, 0.5707], ["Si", 0.4999, 0.8332, 0.5703], ["Si", 0.4996, 0.3331, 0.5701], ["Si", 0.6669, 0.667, 0.5703], ["Si", 0.8342, 0.0002, 0.5706], ["Si", 0.6672, 0.1673, 0.5699], ["Si", 0.8325, 0.5006, 0.5702], ["Si", 0.9997, 0.8332, 0.5702], ["Si", 0.0005, 0.334, 0.5707], ["C", 0.1667, 0.5, 0.5557], ["C", 0.3333, 0.8333, 0.5557], ["C", 0.1667, 1.0, 0.5557], ["C", 0.3333, 0.3333, 0.5557], ["C", 0.5, 0.6667, 0.5557], ["C", 0.5, 0.1667, 0.5557], ["C", 0.6667, 0.5, 0.5557], ["C", 0.8333, 0.8333, 0.5557], ["C", 0.6667, 1.0, 0.5557], ["C", 0.8333, 0.3333, 0.5557], ["C", 0.0, 0.6667, 0.5557], ["C", 0.0, 0.1667, 0.5557], ["Si", 0.1667, 0.5, 0.5124], ["Si", 0.3333, 0.8333, 0.5124], ["Si", 0.1667, 1.0, 0.5124], ["Si", 0.3333, 0.3333, 0.5124], ["Si", 0.5, 0.6667, 0.5124], ["Si", 0.5, 0.1667, 0.5124], ["Si", 0.6667, 0.5, 0.5124], ["Si", 0.8333, 0.8333, 0.5124], ["Si", 0.6667, 1.0, 0.5124], ["Si", 0.8333, 0.3333, 0.5124], ["Si", 0.0, 0.6667, 0.5124], ["Si", 0.0, 0.1667, 0.5124], ["C", 0.1667, 0.6667, 0.4979], ["C", 0.3333, 0.0, 0.4979], ["C", 0.1667, 0.1667, 0.4979], ["C", 0.3333, 0.5, 0.4979], ["C", 0.5, 0.8333, 0.4979], ["C", 0.5, 0.3333, 0.4979], ["C", 0.6667, 0.6667, 0.4979], ["C", 0.8333, 0.0, 0.4979], ["C", 0.6667, 0.1667, 0.4979], ["C", 0.8333, 0.5, 0.4979], ["C", 0.0, 0.8333, 0.4979], ["C", 0.0, 0.3333, 0.4979], ["Si", 0.1667, 0.6667, 0.4547], ["Si", 0.3333, 0.0, 0.4547], ["Si", 0.1667, 0.1667, 0.4547], ["Si", 0.3333, 0.5, 0.4547], ["Si", 0.5, 0.8333, 0.4547], ["Si", 0.5, 0.3333, 0.4547], ["Si", 0.6667, 0.6667, 0.4547], ["Si", 0.8333, 0.0, 0.4547], ["Si", 0.6667, 0.1667, 0.4547], ["Si", 0.8333, 0.5, 0.4547], ["Si", 0.0, 0.8333, 0.4547], ["Si", 0.0, 0.3333, 0.4547], ["C", 1.0, 0.5, 0.4404], ["C", 0.1667, 0.8333, 0.4404], ["C", 0.0, 0.0, 0.4404], ["C", 0.1667, 0.3333, 0.4404], ["C", 0.3333, 0.6667, 0.4404], ["C", 0.3333, 0.1667, 0.4404], ["C", 0.5, 0.5, 0.4404], ["C", 0.6667, 0.8333, 0.4404], ["C", 0.5, 1.0, 0.4404], ["C", 0.6667, 0.3333, 0.4404], ["C", 0.8333, 0.6667, 0.4404], ["C", 0.8333, 0.1667, 0.4404], ["Si", 1.0, 0.5, 0.397], ["Si", 0.1667, 0.8333, 0.397], ["Si", 0.0, 0.0, 0.397], ["Si", 0.1667, 0.3333, 0.397], ["Si", 0.3333, 0.6667, 0.397], ["Si", 0.3333, 0.1667, 0.397], ["Si", 0.5, 0.5, 0.397], ["Si", 0.6667, 0.8333, 0.397], ["Si", 0.5, 1.0, 0.397], ["Si", 0.6667, 0.3333, 0.397], ["Si", 0.8333, 0.6667, 0.397], ["Si", 0.8333, 0.1667, 0.397], ["C", 0.1667, 0.6667, 0.3826], ["C", 0.3333, 0.0, 0.3826], ["C", 0.1667, 0.1667, 0.3826], ["C", 0.3333, 0.5, 0.3826], ["C", 0.5, 0.8333, 0.3826], ["C", 0.5, 0.3333, 0.3826], ["C", 0.6667, 0.6667, 0.3826], ["C", 0.8333, 0.0, 0.3826], ["C", 0.6667, 0.1667, 0.3826], ["C", 0.8333, 0.5, 0.3826], ["C", 0.0, 0.8333, 0.3826], ["C", 0.0, 0.3333, 0.3826], ["H", 0.1667, 0.6667, 0.3581], ["H", 0.3333, 0.0, 0.3581], ["H", 0.1667, 0.1667, 0.3581], ["H", 0.3333, 0.5, 0.3581], ["H", 0.5, 0.8333, 0.3581], ["H", 0.5, 0.3333, 0.3581], ["H", 0.6667, 0.6667, 0.3581], ["H", 0.8333, 0.0, 0.3581], ["H", 0.6667, 0.1667, 0.3581], ["H", 0.8333, 0.5, 0.3581], ["H", 0.0, 0.8333, 0.3581], ["H", 0.0, 0.3333, 0.3581], ["Si", 0.9988, 0.5028, 0.9992], ["Si", 0.1643, 0.8339, 0.0004], ["Si", 0.9983, 0.0017, 0.9993], ["Si", 0.1682, 0.3361, 0.9999], ["Si", 0.3309, 0.6693, 0.9993], ["Si", 0.3335, 0.1685, 0.9989], ["Si", 0.4984, 0.5001, 0.9999], ["Si", 0.6679, 0.8372, 0.9992], ["Si", 0.5008, 0.0023, 0.0007], ["Si", 0.6691, 0.3349, 0.9992], ["Si", 0.831, 0.6692, 0.9999], ["Si", 0.834, 0.1691, 0.9993], ["C", 0.1645, 0.6675, 0.0145], ["C", 0.3327, 0.0022, 0.0139], ["C", 0.1667, 0.168, 0.0137], ["C", 0.3329, 0.5025, 0.0139], ["C", 0.5001, 0.8344, 0.0141], ["C", 0.5006, 0.3337, 0.0135], ["C", 0.6643, 0.668, 0.0136], ["C", 0.8337, 0.0029, 0.0143], ["C", 0.6679, 0.1685, 0.0143], ["C", 0.8328, 0.5029, 0.0141], ["C", 0.9982, 0.8354, 0.0143], ["C", 0.0009, 0.336, 0.0134], ["Si", 0.1661, 0.6665, 0.0576], ["Si", 0.3332, 0.0006, 0.0575], ["Si", 0.1666, 0.1667, 0.0574], ["Si", 0.3332, 0.5006, 0.0575], ["Si", 0.5001, 0.8334, 0.0575], ["Si", 0.5001, 0.3331, 0.0573], ["Si", 0.6661, 0.6669, 0.0574], ["Si", 0.8334, 0.0006, 0.0575], ["Si", 0.6671, 0.167, 0.0576], ["Si", 0.8333, 0.5007, 0.0575], ["Si", 0.9996, 0.8337, 0.0576], ["Si", 0.0002, 0.3338, 0.0573], ["C", 0.1667, 0.5, 0.072], ["C", 0.3333, 0.8333, 0.072], ["C", 0.1667, 1.0, 0.072], ["C", 0.3333, 0.3333, 0.072], ["C", 0.5, 0.6667, 0.072], ["C", 0.5, 0.1667, 0.072], ["C", 0.6667, 0.5, 0.072], ["C", 0.8333, 0.8333, 0.072], ["C", 0.6667, 1.0, 0.072], ["C", 0.8333, 0.3333, 0.072], ["C", 0.0, 0.6667, 0.072], ["C", 0.0, 0.1667, 0.072], ["Si", 0.1667, 0.5, 0.1153], ["Si", 0.3333, 0.8333, 0.1153], ["Si", 0.1667, 1.0, 0.1153], ["Si", 0.3333, 0.3333, 0.1153], ["Si", 0.5, 0.6667, 0.1153], ["Si", 0.5, 0.1667, 0.1153], ["Si", 0.6667, 0.5, 0.1153], ["Si", 0.8333, 0.8333, 0.1153], ["Si", 0.6667, 1.0, 0.1153], ["Si", 0.8333, 0.3333, 0.1153], ["Si", 0.0, 0.6667, 0.1153], ["Si", 0.0, 0.1667, 0.1153], ["C", 0.1667, 0.6667, 0.1298], ["C", 0.3333, 0.0, 0.1298], ["C", 0.1667, 0.1667, 0.1298], ["C", 0.3333, 0.5, 0.1298], ["C", 0.5, 0.8333, 0.1298], ["C", 0.5, 0.3333, 0.1298], ["C", 0.6667, 0.6667, 0.1298], ["C", 0.8333, 0.0, 0.1298], ["C", 0.6667, 0.1667, 0.1298], ["C", 0.8333, 0.5, 0.1298], ["C", 0.0, 0.8333, 0.1298], ["C", 0.0, 0.3333, 0.1298], ["Si", 0.1667, 0.6667, 0.173], ["Si", 0.3333, 0.0, 0.173], ["Si", 0.1667, 0.1667, 0.173], ["Si", 0.3333, 0.5, 0.173], ["Si", 0.5, 0.8333, 0.173], ["Si", 0.5, 0.3333, 0.173], ["Si", 0.6667, 0.6667, 0.173], ["Si", 0.8333, 0.0, 0.173], ["Si", 0.6667, 0.1667, 0.173], ["Si", 0.8333, 0.5, 0.173], ["Si", 0.0, 0.8333, 0.173], ["Si", 0.0, 0.3333, 0.173], ["C", 1.0, 0.5, 0.1873], ["C", 0.1667, 0.8333, 0.1873], ["C", 0.0, 0.0, 0.1873], ["C", 0.1667, 0.3333, 0.1873], ["C", 0.3333, 0.6667, 0.1873], ["C", 0.3333, 0.1667, 0.1873], ["C", 0.5, 0.5, 0.1873], ["C", 0.6667, 0.8333, 0.1873], ["C", 0.5, 1.0, 0.1873], ["C", 0.6667, 0.3333, 0.1873], ["C", 0.8333, 0.6667, 0.1873], ["C", 0.8333, 0.1667, 0.1873], ["Si", 1.0, 0.5, 0.2307], ["Si", 0.1667, 0.8333, 0.2307], ["Si", 0.0, 0.0, 0.2307], ["Si", 0.1667, 0.3333, 0.2307], ["Si", 0.3333, 0.6667, 0.2307], ["Si", 0.3333, 0.1667, 0.2307], ["Si", 0.5, 0.5, 0.2307], ["Si", 0.6667, 0.8333, 0.2307], ["Si", 0.5, 1.0, 0.2307], ["Si", 0.6667, 0.3333, 0.2307], ["Si", 0.8333, 0.6667, 0.2307], ["Si", 0.8333, 0.1667, 0.2307], ["C", 0.1667, 0.6667, 0.2451], ["C", 0.3333, 0.0, 0.2451], ["C", 0.1667, 0.1667, 0.2451], ["C", 0.3333, 0.5, 0.2451], ["C", 0.5, 0.8333, 0.2451], ["C", 0.5, 0.3333, 0.2451], ["C", 0.6667, 0.6667, 0.2451], ["C", 0.8333, 0.0, 0.2451], ["C", 0.6667, 0.1667, 0.2451], ["C", 0.8333, 0.5, 0.2451], ["C", 0.0, 0.8333, 0.2451], ["C", 0.0, 0.3333, 0.2451], ["H", 0.1667, 0.6667, 0.2696], ["H", 0.3333, 0.0, 0.2696], ["H", 0.1667, 0.1667, 0.2696], ["H", 0.3333, 0.5, 0.2696], ["H", 0.5, 0.8333, 0.2696], ["H", 0.5, 0.3333, 0.2696], ["H", 0.6667, 0.6667, 0.2696], ["H", 0.8333, 0.0, 0.2696], ["H", 0.6667, 0.1667, 0.2696], ["H", 0.8333, 0.5, 0.2696], ["H", 0.0, 0.8333, 0.2696], ["H", 0.0, 0.3333, 0.2696], ["O", 0.9857, 0.8869, 0.7264], ["Ti", 0.5723, 0.8737, 0.8283], ["Ti", 0.3588, 0.8433, 0.9388], ["O", 0.374, 0.4883, 0.7162], ["Ti", 0.8253, 0.9046, 0.8714], ["O", 0.1644, 0.8337, 0.963], ["O", 0.6861, 0.8508, 0.9618], ["Mg", 0.0975, 0.8109, 0.7578], ["O", 0.6641, 0.8374, 0.6658], ["O", 0.7692, 0.4999, 0.736], ["O", 0.5392, 0.0217, 0.8357], ["O", 0.6711, 0.6845, 0.7129], ["Mg", 0.3465, 0.8174, 0.8757], ["O", 0.3223, 0.6783, 0.9623], ["Ti", 0.244, 0.272, 0.8746], ["O", 0.1666, 0.2109, 0.7865], ["O", 0.1583, 0.5224, 0.8161], ["Ti", 0.0712, 0.4865, 0.8547], ["O", 0.7114, 0.7498, 0.8988], ["O", 0.3252, 0.6723, 0.6667], ["O", 0.9796, 0.836, 0.9165], ["O", 0.8382, 0.1749, 0.9614], ["Ti", 0.062, 0.8077, 0.8375], ["Ti", 0.8299, 0.1892, 0.8819], ["O", 0.2861, 0.4934, 0.7739], ["O", 0.977, 0.3153, 0.9063], ["Ti", 0.0653, 0.1136, 0.752], ["Mg", 0.667, 0.0074, 0.6897], ["O", 0.6545, 0.3308, 0.6651], ["O", 0.0177, 0.8428, 0.797], ["O", 0.0755, 0.4611, 0.7055], ["Mg", 0.0047, 0.1761, 0.9358], ["O", 0.0475, 0.2604, 0.7375], ["O", 0.7682, 0.5993, 0.7988], ["O", 0.5262, 0.4134, 0.7737], ["O", 0.6558, 0.7487, 0.7707], ["Ti", 0.1634, 0.9552, 0.6979], ["O", 0.8458, 0.3264, 0.8524], ["O", 0.4899, 0.8595, 0.9125], ["O", 0.1762, 0.1761, 0.9122], ["O", 0.0104, 0.5528, 0.6624], ["Mg", 0.7931, 0.4824, 0.8676], ["O", 0.9938, 0.0027, 0.9614], ["O", 0.4689, 0.1371, 0.7721], ["O", 0.8259, 0.6808, 0.6667], ["O", 0.7275, 0.8099, 0.83], ["O", 0.8196, 0.9953, 0.715], ["Mg", 0.1723, 0.9916, 0.9317], ["Mg", 0.5305, 0.6074, 0.8772], ["O", 0.3349, 0.1549, 0.6655], ["Mg", 0.3967, 0.0884, 0.8317], ["O", 0.3946, 0.4409, 0.8293], ["Mg", 0.3301, 0.313, 0.6912], ["Ti", 0.7003, 0.9249, 0.7525], ["O", 0.1658, 0.3142, 0.6666], ["O", 0.9864, 0.5015, 0.9615], ["O", 0.2586, 0.8805, 0.9097], ["Ti", 0.3335, 0.3395, 0.9395], ["Ti", 0.259, 0.666, 0.7817], ["O", 0.8283, 0.166, 0.6654], ["Mg", 0.6826, 0.5069, 0.6924], ["Mg", 0.5298, 0.5669, 0.749], ["O", 0.5013, 0.9996, 0.9631], ["Ti", 0.4605, 0.984, 0.75], ["O", 0.249, 0.8813, 0.8413], ["Mg", 0.6983, 0.2013, 0.8158], ["Mg", 0.9968, 0.6733, 0.9361], ["O", 0.7564, 0.331, 0.7797], ["Ti", 0.5104, 0.1667, 0.6913], ["Ti", 0.1532, 0.6497, 0.6914], ["O", 0.0492, 0.6157, 0.7735], ["O", 0.9828, 0.6145, 0.8471], ["Ti", 0.8291, 0.3539, 0.9347], ["O", 0.1833, 0.8456, 0.6636], ["O", 0.4312, 0.7578, 0.7994], ["O", 0.8498, 0.0206, 0.908], ["O", 0.2954, 0.8616, 0.7701], ["O", 0.0021, 0.9753, 0.6675], ["O", 0.502, 0.4975, 0.6651], ["Ti", 0.836, 0.8384, 0.6972], ["O", 0.6864, 0.3358, 0.962], ["O", 0.6231, 0.1599, 0.7213], ["Ti", 0.2111, 0.4654, 0.7336], ["O", 0.1966, 0.6042, 0.8793], ["O", 0.5427, 0.8796, 0.7262], ["O", 0.64, 0.0186, 0.7774], ["O", 0.1196, 0.3152, 0.8501], ["O", 0.8311, 0.681, 0.9621], ["O", 0.985, 0.9082, 0.8572], ["Ti", 0.8271, 0.8231, 0.9348], ["Ti", 0.5864, 0.3067, 0.7522], ["O", 0.7823, 0.0375, 0.8524], ["O", 0.856, 0.4984, 0.9101], ["O", 0.5067, 0.3208, 0.7136], ["O", 0.6994, 0.1825, 0.909], ["O", 0.8882, 0.9841, 0.7741], ["O", 0.4783, 0.4793, 0.9623], ["O", 0.2678, 0.6563, 0.7361], ["O", 0.2939, 0.1686, 0.8543], ["O", 0.3275, 0.1751, 0.9604], ["O", 0.5176, 0.0237, 0.6643], ["Mg", 0.9899, 0.2533, 0.693], ["O", 0.4859, 0.7534, 0.8583], ["Ti", 0.8186, 0.8028, 0.7963], ["Ti", 0.5765, 0.4509, 0.8199], ["Ti", 0.2229, 0.3756, 0.8105], ["O", 0.3514, 0.008, 0.7142], ["O", 0.1925, 0.1311, 0.7196], ["O", 0.3894, 0.4245, 0.8998], ["Ti", 0.8544, 0.5205, 0.7726], ["Mg", 0.6655, 0.0033, 0.936], ["O", 0.5735, 0.2884, 0.8272], ["Mg", 0.4941, 0.6629, 0.6883], ["O", 0.6505, 0.536, 0.8562], ["O", 0.1771, 0.3322, 0.9614], ["O", 0.1109, 0.7653, 0.7147]]}, "structure_after_r2scan": {"lattice_angstrom": [[9.228, 5.328, 0.0], [-9.228, 5.328, 0.0], [0.0, 0.0, 43.658]], "sites_fractional": [["Si", 0.0009, 0.5008, 0.6265], ["Si", 0.1683, 0.8341, 0.6262], ["Si", 0.0007, 0.9964, 0.6285], ["Si", 0.1695, 0.332, 0.6291], ["Si", 0.3356, 0.6675, 0.6275], ["Si", 0.3343, 0.1628, 0.6279], ["Si", 0.5019, 0.4994, 0.6281], ["Si", 0.6708, 0.8343, 0.6281], ["Si", 0.5059, 0.0024, 0.6268], ["Si", 0.6678, 0.3327, 0.6264], ["Si", 0.8351, 0.6679, 0.6277], ["Si", 0.8369, 0.1679, 0.6285], ["C", 0.1692, 0.6675, 0.613], ["C", 0.3365, 0.9993, 0.6131], ["C", 0.1677, 0.1643, 0.6144], ["C", 0.335, 0.5001, 0.614], ["C", 0.5029, 0.8334, 0.6138], ["C", 0.4993, 0.3316, 0.6133], ["C", 0.6682, 0.6668, 0.6135], ["C", 0.8362, 0.0006, 0.6139], ["C", 0.671, 0.1681, 0.6126], ["C", 0.8342, 0.501, 0.6133], ["C", 0.0013, 0.8324, 0.6129], ["C", 0.0033, 0.3341, 0.6138], ["Si", 0.1672, 0.6667, 0.5698], ["Si", 0.334, 0.0001, 0.5699], ["Si", 0.1667, 0.1661, 0.5706], ["Si", 0.3334, 0.4999, 0.5705], ["Si", 0.5006, 0.8332, 0.5702], ["Si", 0.4993, 0.3328, 0.5701], ["Si", 0.6668, 0.6667, 0.5703], ["Si", 0.8339, 0.0001, 0.5705], ["Si", 0.6677, 0.1669, 0.5698], ["Si", 0.8332, 0.5002, 0.57], ["Si", 0.9998, 0.8331, 0.5699], ["Si", 0.0005, 0.3331, 0.5704], ["C", 0.1667, 0.5, 0.5557], ["C", 0.3333, 0.8333, 0.5557], ["C", 0.1667, 1.0, 0.5557], ["C", 0.3333, 0.3333, 0.5557], ["C", 0.5, 0.6667, 0.5557], ["C", 0.5, 0.1667, 0.5557], ["C", 0.6667, 0.5, 0.5557], ["C", 0.8333, 0.8333, 0.5557], ["C", 0.6667, 1.0, 0.5557], ["C", 0.8333, 0.3333, 0.5557], ["C", 0.0, 0.6667, 0.5557], ["C", 0.0, 0.1667, 0.5557], ["Si", 0.1667, 0.5, 0.5124], ["Si", 0.3333, 0.8333, 0.5124], ["Si", 0.1667, 1.0, 0.5124], ["Si", 0.3333, 0.3333, 0.5124], ["Si", 0.5, 0.6667, 0.5124], ["Si", 0.5, 0.1667, 0.5124], ["Si", 0.6667, 0.5, 0.5124], ["Si", 0.8333, 0.8333, 0.5124], ["Si", 0.6667, 1.0, 0.5124], ["Si", 0.8333, 0.3333, 0.5124], ["Si", 0.0, 0.6667, 0.5124], ["Si", 0.0, 0.1667, 0.5124], ["C", 0.1667, 0.6667, 0.4979], ["C", 0.3333, 0.0, 0.4979], ["C", 0.1667, 0.1667, 0.4979], ["C", 0.3333, 0.5, 0.4979], ["C", 0.5, 0.8333, 0.4979], ["C", 0.5, 0.3333, 0.4979], ["C", 0.6667, 0.6667, 0.4979], ["C", 0.8333, 0.0, 0.4979], ["C", 0.6667, 0.1667, 0.4979], ["C", 0.8333, 0.5, 0.4979], ["C", 0.0, 0.8333, 0.4979], ["C", 0.0, 0.3333, 0.4979], ["Si", 0.1667, 0.6667, 0.4547], ["Si", 0.3333, 0.0, 0.4547], ["Si", 0.1667, 0.1667, 0.4547], ["Si", 0.3333, 0.5, 0.4547], ["Si", 0.5, 0.8333, 0.4547], ["Si", 0.5, 0.3333, 0.4547], ["Si", 0.6667, 0.6667, 0.4547], ["Si", 0.8333, 0.0, 0.4547], ["Si", 0.6667, 0.1667, 0.4547], ["Si", 0.8333, 0.5, 0.4547], ["Si", 0.0, 0.8333, 0.4547], ["Si", 0.0, 0.3333, 0.4547], ["C", 1.0, 0.5, 0.4404], ["C", 0.1667, 0.8333, 0.4404], ["C", 0.0, 0.0, 0.4404], ["C", 0.1667, 0.3333, 0.4404], ["C", 0.3333, 0.6667, 0.4404], ["C", 0.3333, 0.1667, 0.4404], ["C", 0.5, 0.5, 0.4404], ["C", 0.6667, 0.8333, 0.4404], ["C", 0.5, 1.0, 0.4404], ["C", 0.6667, 0.3333, 0.4404], ["C", 0.8333, 0.6667, 0.4404], ["C", 0.8333, 0.1667, 0.4404], ["Si", 1.0, 0.5, 0.397], ["Si", 0.1667, 0.8333, 0.397], ["Si", 0.0, 0.0, 0.397], ["Si", 0.1667, 0.3333, 0.397], ["Si", 0.3333, 0.6667, 0.397], ["Si", 0.3333, 0.1667, 0.397], ["Si", 0.5, 0.5, 0.397], ["Si", 0.6667, 0.8333, 0.397], ["Si", 0.5, 1.0, 0.397], ["Si", 0.6667, 0.3333, 0.397], ["Si", 0.8333, 0.6667, 0.397], ["Si", 0.8333, 0.1667, 0.397], ["C", 0.1667, 0.6667, 0.3826], ["C", 0.3333, 0.0, 0.3826], ["C", 0.1667, 0.1667, 0.3826], ["C", 0.3333, 0.5, 0.3826], ["C", 0.5, 0.8333, 0.3826], ["C", 0.5, 0.3333, 0.3826], ["C", 0.6667, 0.6667, 0.3826], ["C", 0.8333, 0.0, 0.3826], ["C", 0.6667, 0.1667, 0.3826], ["C", 0.8333, 0.5, 0.3826], ["C", 0.0, 0.8333, 0.3826], ["C", 0.0, 0.3333, 0.3826], ["H", 0.1667, 0.6667, 0.3581], ["H", 0.3333, 0.0, 0.3581], ["H", 0.1667, 0.1667, 0.3581], ["H", 0.3333, 0.5, 0.3581], ["H", 0.5, 0.8333, 0.3581], ["H", 0.5, 0.3333, 0.3581], ["H", 0.6667, 0.6667, 0.3581], ["H", 0.8333, 0.0, 0.3581], ["H", 0.6667, 0.1667, 0.3581], ["H", 0.8333, 0.5, 0.3581], ["H", 0.0, 0.8333, 0.3581], ["H", 0.0, 0.3333, 0.3581], ["Si", 0.9952, 0.499, 0.9984], ["Si", 0.1644, 0.8359, 0.0005], ["Si", 0.9955, 0.9999, 0.0009], ["Si", 0.1646, 0.3339, 0.0004], ["Si", 0.3303, 0.6661, 0.0004], ["Si", 0.3311, 0.1669, 0.0001], ["Si", 0.4956, 0.4976, 0.0003], ["Si", 0.6642, 0.8336, 0.0004], ["Si", 0.496, 0.9983, 0.0008], ["Si", 0.6655, 0.3318, 0.9997], ["Si", 0.8311, 0.6671, 0.0002], ["Si", 0.8305, 0.1667, 0.9997], ["C", 0.1624, 0.6663, 0.0137], ["C", 0.3312, 0.0014, 0.0146], ["C", 0.1644, 0.1667, 0.0144], ["C", 0.3307, 0.4997, 0.0145], ["C", 0.4978, 0.8321, 0.0148], ["C", 0.4988, 0.3323, 0.0139], ["C", 0.6633, 0.6654, 0.0137], ["C", 0.8304, 0.0007, 0.0147], ["C", 0.6643, 0.1655, 0.0143], ["C", 0.8308, 0.5003, 0.014], ["C", 0.9973, 0.8337, 0.0147], ["C", 0.998, 0.334, 0.0136], ["Si", 0.1653, 0.6662, 0.0572], ["Si", 0.333, 0.0005, 0.0577], ["Si", 0.1662, 0.1665, 0.0577], ["Si", 0.3328, 0.5, 0.0577], ["Si", 0.4999, 0.833, 0.0577], ["Si", 0.5, 0.3329, 0.0574], ["Si", 0.6658, 0.6662, 0.0574], ["Si", 0.8327, 0.0003, 0.0577], ["Si", 0.6663, 0.1663, 0.0575], ["Si", 0.833, 0.5001, 0.0573], ["Si", 0.9996, 0.8332, 0.0577], ["Si", 0.9997, 0.3336, 0.0573], ["C", 0.1667, 0.5, 0.072], ["C", 0.3333, 0.8333, 0.072], ["C", 0.1667, 1.0, 0.072], ["C", 0.3333, 0.3333, 0.072], ["C", 0.5, 0.6667, 0.072], ["C", 0.5, 0.1667, 0.072], ["C", 0.6667, 0.5, 0.072], ["C", 0.8333, 0.8333, 0.072], ["C", 0.6667, 1.0, 0.072], ["C", 0.8333, 0.3333, 0.072], ["C", 0.0, 0.6667, 0.072], ["C", 0.0, 0.1667, 0.072], ["Si", 0.1667, 0.5, 0.1153], ["Si", 0.3333, 0.8333, 0.1153], ["Si", 0.1667, 1.0, 0.1153], ["Si", 0.3333, 0.3333, 0.1153], ["Si", 0.5, 0.6667, 0.1153], ["Si", 0.5, 0.1667, 0.1153], ["Si", 0.6667, 0.5, 0.1153], ["Si", 0.8333, 0.8333, 0.1153], ["Si", 0.6667, 1.0, 0.1153], ["Si", 0.8333, 0.3333, 0.1153], ["Si", 0.0, 0.6667, 0.1153], ["Si", 0.0, 0.1667, 0.1153], ["C", 0.1667, 0.6667, 0.1298], ["C", 0.3333, 0.0, 0.1298], ["C", 0.1667, 0.1667, 0.1298], ["C", 0.3333, 0.5, 0.1298], ["C", 0.5, 0.8333, 0.1298], ["C", 0.5, 0.3333, 0.1298], ["C", 0.6667, 0.6667, 0.1298], ["C", 0.8333, 0.0, 0.1298], ["C", 0.6667, 0.1667, 0.1298], ["C", 0.8333, 0.5, 0.1298], ["C", 0.0, 0.8333, 0.1298], ["C", 0.0, 0.3333, 0.1298], ["Si", 0.1667, 0.6667, 0.173], ["Si", 0.3333, 0.0, 0.173], ["Si", 0.1667, 0.1667, 0.173], ["Si", 0.3333, 0.5, 0.173], ["Si", 0.5, 0.8333, 0.173], ["Si", 0.5, 0.3333, 0.173], ["Si", 0.6667, 0.6667, 0.173], ["Si", 0.8333, 0.0, 0.173], ["Si", 0.6667, 0.1667, 0.173], ["Si", 0.8333, 0.5, 0.173], ["Si", 0.0, 0.8333, 0.173], ["Si", 0.0, 0.3333, 0.173], ["C", 1.0, 0.5, 0.1873], ["C", 0.1667, 0.8333, 0.1873], ["C", 0.0, 0.0, 0.1873], ["C", 0.1667, 0.3333, 0.1873], ["C", 0.3333, 0.6667, 0.1873], ["C", 0.3333, 0.1667, 0.1873], ["C", 0.5, 0.5, 0.1873], ["C", 0.6667, 0.8333, 0.1873], ["C", 0.5, 1.0, 0.1873], ["C", 0.6667, 0.3333, 0.1873], ["C", 0.8333, 0.6667, 0.1873], ["C", 0.8333, 0.1667, 0.1873], ["Si", 1.0, 0.5, 0.2307], ["Si", 0.1667, 0.8333, 0.2307], ["Si", 0.0, 0.0, 0.2307], ["Si", 0.1667, 0.3333, 0.2307], ["Si", 0.3333, 0.6667, 0.2307], ["Si", 0.3333, 0.1667, 0.2307], ["Si", 0.5, 0.5, 0.2307], ["Si", 0.6667, 0.8333, 0.2307], ["Si", 0.5, 1.0, 0.2307], ["Si", 0.6667, 0.3333, 0.2307], ["Si", 0.8333, 0.6667, 0.2307], ["Si", 0.8333, 0.1667, 0.2307], ["C", 0.1667, 0.6667, 0.2451], ["C", 0.3333, 0.0, 0.2451], ["C", 0.1667, 0.1667, 0.2451], ["C", 0.3333, 0.5, 0.2451], ["C", 0.5, 0.8333, 0.2451], ["C", 0.5, 0.3333, 0.2451], ["C", 0.6667, 0.6667, 0.2451], ["C", 0.8333, 0.0, 0.2451], ["C", 0.6667, 0.1667, 0.2451], ["C", 0.8333, 0.5, 0.2451], ["C", 0.0, 0.8333, 0.2451], ["C", 0.0, 0.3333, 0.2451], ["H", 0.1667, 0.6667, 0.2696], ["H", 0.3333, 0.0, 0.2696], ["H", 0.1667, 0.1667, 0.2696], ["H", 0.3333, 0.5, 0.2696], ["H", 0.5, 0.8333, 0.2696], ["H", 0.5, 0.3333, 0.2696], ["H", 0.6667, 0.6667, 0.2696], ["H", 0.8333, 0.0, 0.2696], ["H", 0.6667, 0.1667, 0.2696], ["H", 0.8333, 0.5, 0.2696], ["H", 0.0, 0.8333, 0.2696], ["H", 0.0, 0.3333, 0.2696], ["O", 0.9976, 0.8465, 0.7201], ["Ti", 0.58, 0.8237, 0.8376], ["Ti", 0.3267, 0.8135, 0.9398], ["O", 0.3835, 0.4781, 0.7192], ["Ti", 0.8511, 0.8722, 0.8764], ["O", 0.1693, 0.8477, 0.9628], ["O", 0.6756, 0.8412, 0.9626], ["Mg", 0.0997, 0.7602, 0.7595], ["O", 0.6742, 0.8365, 0.666], ["O", 0.7702, 0.4855, 0.7425], ["O", 0.5556, 0.9807, 0.8402], ["O", 0.6829, 0.6813, 0.7144], ["Mg", 0.3159, 0.7309, 0.8799], ["O", 0.3264, 0.6691, 0.9632], ["Ti", 0.2514, 0.2391, 0.8758], ["O", 0.1012, 0.1572, 0.7841], ["O", 0.1317, 0.4558, 0.8211], ["Ti", 0.0548, 0.413, 0.8614], ["O", 0.7174, 0.7175, 0.901], ["O", 0.3329, 0.6734, 0.6662], ["O", 0.9765, 0.8502, 0.9147], ["O", 0.8304, 0.1697, 0.9618], ["Ti", 0.0632, 0.7531, 0.8382], ["Ti", 0.799, 0.145, 0.8807], ["O", 0.2629, 0.4408, 0.7791], ["O", 0.9576, 0.2846, 0.9025], ["Ti", 0.0283, 0.0918, 0.745], ["Mg", 0.689, 0.0121, 0.6917], ["O", 0.6609, 0.3334, 0.6638], ["O", 0.9936, 0.7619, 0.7969], ["O", 0.1211, 0.5093, 0.7118], ["Mg", 0.9922, 0.1687, 0.9358], ["O", 0.0538, 0.2633, 0.7318], ["O", 0.7483, 0.5324, 0.8047], ["O", 0.5133, 0.3472, 0.7746], ["O", 0.6343, 0.6747, 0.7735], ["Ti", 0.1909, 0.9587, 0.7002], ["O", 0.8248, 0.2801, 0.8527], ["O", 0.4625, 0.8661, 0.9115], ["O", 0.1627, 0.1726, 0.9147], ["O", 0.0072, 0.5096, 0.6641], ["Mg", 0.7842, 0.4409, 0.8662], ["O", 0.9887, 0.9988, 0.9632], ["O", 0.4937, 0.0819, 0.7677], ["O", 0.8304, 0.6715, 0.6657], ["O", 0.7273, 0.7579, 0.834], ["O", 0.8352, 0.9779, 0.7188], ["Mg", 0.1492, 0.9995, 0.9371], ["Mg", 0.5462, 0.5664, 0.8803], ["O", 0.336, 0.1506, 0.6662], ["Mg", 0.4037, 0.0306, 0.8495], ["O", 0.35, 0.339, 0.831], ["Mg", 0.3251, 0.3068, 0.6916], ["Ti", 0.6868, 0.8458, 0.7509], ["O", 0.1718, 0.3267, 0.6664], ["O", 0.9765, 0.4907, 0.9609], ["O", 0.1826, 0.7411, 0.9119], ["Ti", 0.3263, 0.3331, 0.9404], ["Ti", 0.2597, 0.626, 0.7921], ["O", 0.8413, 0.1701, 0.6658], ["Mg", 0.6776, 0.5008, 0.6889], ["Mg", 0.5572, 0.507, 0.7456], ["O", 0.4857, 0.985, 0.9637], ["Ti", 0.4347, 0.8979, 0.7513], ["O", 0.25, 0.8239, 0.8464], ["Mg", 0.6305, 0.1085, 0.8038], ["Mg", 0.9914, 0.6619, 0.9318], ["O", 0.7538, 0.2855, 0.7792], ["Ti", 0.528, 0.1687, 0.6899], ["Ti", 0.1672, 0.6592, 0.6866], ["O", 0.0511, 0.561, 0.7737], ["O", 0.9865, 0.5694, 0.852], ["Ti", 0.8105, 0.3356, 0.9348], ["O", 0.1688, 0.8303, 0.6641], ["O", 0.4223, 0.701, 0.8122], ["O", 0.8316, 0.9897, 0.9128], ["O", 0.2882, 0.8225, 0.7804], ["O", 0.9947, 0.9719, 0.6661], ["O", 0.5036, 0.4982, 0.6656], ["Ti", 0.854, 0.8311, 0.6943], ["O", 0.6758, 0.3278, 0.9623], ["O", 0.6585, 0.1735, 0.716], ["Ti", 0.2317, 0.4677, 0.7389], ["O", 0.2039, 0.5202, 0.882], ["O", 0.5461, 0.8519, 0.7206], ["O", 0.6087, 0.9295, 0.7757], ["O", 0.0945, 0.242, 0.8528], ["O", 0.837, 0.6819, 0.9623], ["O", 0.9937, 0.8602, 0.8556], ["Ti", 0.8164, 0.8185, 0.9371], ["Ti", 0.5972, 0.2636, 0.751], ["O", 0.7876, 0.9865, 0.857], ["O", 0.8373, 0.477, 0.9098], ["O", 0.523, 0.3235, 0.7141], ["O", 0.6839, 0.162, 0.91], ["O", 0.8639, 0.91, 0.7722], ["O", 0.4731, 0.4758, 0.9628], ["O", 0.3346, 0.663, 0.751], ["O", 0.2992, 0.1098, 0.8708], ["O", 0.3214, 0.1717, 0.9616], ["O", 0.5247, 0.0198, 0.6641], ["Mg", 0.0059, 0.3204, 0.689], ["O", 0.4934, 0.7127, 0.8685], ["Ti", 0.8003, 0.738, 0.7984], ["Ti", 0.54, 0.3719, 0.8198], ["Ti", 0.1804, 0.3058, 0.812], ["O", 0.3748, 0.0224, 0.7152], ["O", 0.1833, 0.1153, 0.7198], ["O", 0.393, 0.3952, 0.901], ["Ti", 0.8555, 0.4808, 0.7778], ["Mg", 0.6423, 0.9874, 0.9368], ["O", 0.5334, 0.2076, 0.8258], ["Mg", 0.505, 0.6704, 0.6914], ["O", 0.6178, 0.4601, 0.8567], ["O", 0.1686, 0.328, 0.9622], ["O", 0.1869, 0.7795, 0.7186]]}, "definitions": "The barrier for holes is the channel's valence edge less the insulator's, and that for electrons is the insulator's conduction edge less the channel's. By our own rule, the glass's valence edge passes over one filled level for every 20 anions, which in oxides usually puts it 0.2 to 0.7 eV under the highest, and with nitrogen can put it further. Its conduction edge passes over up to as many empty levels that are spread over fewer than ten atoms.", "run_times": ["r²SCAN and HSE06 on the channel's crystal (8 atoms): 8 s on 16 vCPUs (Intel Xeon).", "melt, quench and vibrations of the glass with PET-MAD, 6 runs (112 atoms): 1,407 to 3,600 s each on 4 vCPUs (AMD EPYC, Intel Xeon).", "r²SCAN relaxation of the glass in the DFT code, 6 runs (112 atoms): 219 to 742 s each on 16 vCPUs (AMD EPYC, Intel Xeon).", "levels of the glass in the DFT code, once with HSE06 and twice with dielectric-dependent PBE0, 6 runs (112 atoms): 302 to 437 s each on 16 vCPUs (AMD EPYC).", "melt and quench of the insulator on the channel with PET-MAD, 10 runs (284 atoms): 1,394 to 3,606 s each on 16 vCPUs (AMD EPYC).", "r²SCAN relaxation of the stack in the DFT code, 10 runs (380 atoms): 196 to 665 s each on 16 vCPUs (AMD EPYC, Intel Xeon)."]}